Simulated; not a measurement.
{"formula": "Hf2TiNi3PdAs4", "space_group": "Pm", "property": "relaxed structure and formation energy", "method": {"name": "r²SCAN", "program": "dft", "known_error": "On compounds other than oxides and halides in our tests, it missed measured formation enthalpies by 0.06 eV per atom and volumes by 1.6% on average. Its competing phases and elements may have used any of our builds. Put on one zero, their energies agreed within 0.13 meV per atom in nine of ten, but about one magnetic run in fifty ended in another state."}, "notes": ["A learned potential took the relaxation's first steps, and DFT finished it. No distortion of lower symmetry was looked for, except any that an order of spins or orbitals brings, so the crystal may be unstable against one.", "The values with spin–orbit coupling rest on a further run, with no atom moved. All the others leave it out.", "The hull is built from a list of measured and predicted phases of these elements, in the same method. Most of those were relaxed by a learned potential and then loosely by DFT, which in a few left the potential's cell as it was.", "In our tests the cohesive energies of 22 transition metals missed by 0.4 eV per atom on average, and a compound carries its elements' errors in proportion.", "The states at the Fermi level are averaged over about 0.1 eV.", "A label such as Hf1 counts that element's sites, in the structure's order.", "The formation energy is relative to hcp Hf, ω-Ti (lower in r²SCAN than its usual form), ferromagnetic fcc Ni, fcc Pd (ferromagnetic in r²SCAN, unlike the real metal; the moments lower that metal by about 10 meV per Pd atom) and black As (not its usual form).", "Our list of phases has no other structure of this formula, so none was compared."], "structure": {"cell": {"a": 6.321, "b": 3.78, "c": 7.342, "beta": 90.73}, "sites": [["Hf", "1a", 0, 0, 0], ["Hf", "1b", 0.4424, 0.5, 0.4997], ["Ti", "1a", 0.504, 0, 0.8653], ["Ni", "1a", 0.1227, 0, 0.6289], ["Ni", "1b", 0.3236, 0.5, 0.1245], ["Ni", "1b", 0.8347, 0.5, 0.7386], ["Pd", "1a", 0.5986, 0, 0.2473], ["As", "1a", 0.1928, 0, 0.3137], ["As", "1a", 0.7445, 0, 0.5706], ["As", "1b", 0.217, 0.5, 0.8099], ["As", "1b", 0.7095, 0.5, 0.0446]], "relaxed_in": "r²SCAN", "before_relaxation": {"source": "a calculated one from the Open Quantum Materials Database", "space_group": "Pm", "cell": {"a": 6.309, "b": 3.805, "c": 7.406, "beta": 90.54}, "sites": [["Hf", "1a", 0, 0, 0], ["Hf", "1b", 0.4413, 0.5, 0.5002], ["Ti", "1a", 0.5048, 0, 0.8669], ["Ni", "1a", 0.1245, 0, 0.6295], ["Ni", "1b", 0.322, 0.5, 0.1274], ["Ni", "1b", 0.8334, 0.5, 0.7405], ["Pd", "1a", 0.6019, 0, 0.2509], ["As", "1a", 0.1882, 0, 0.3148], ["As", "1a", 0.7441, 0, 0.5727], ["As", "1b", 0.219, 0.5, 0.8119], ["As", "1b", 0.7084, 0.5, 0.0472]]}}, "values": {"formation_energy_eV_per_atom": -0.776, "energy_above_hull_meV_per_atom": 26, "cohesive_energy_eV_per_atom": 5.04, "band_gap_eV": 0.0, "states_at_fermi_level_per_eV_per_atom": 0.16, "unenhanced_sommerfeld_coefficient_mJ_per_K2_per_mol_of_atoms": 0.37, "density_g_per_cm3": 9.34, "volume_Å3_per_atom": 15.95, "magnetic_order": "none", "formation_energy_with_spin_orbit_eV_per_atom": -0.774, "band_gap_with_spin_orbit_eV": 0.0, "states_at_fermi_level_with_spin_orbit_per_eV_per_atom": 0.16, "dimensions_of_bonding": 3, "is_polar": true, "nearest_neighbours_Å": {"Ni–As": 2.32, "Pd–As": 2.51, "Hf–As": 2.59, "Ti–As": 2.64}, "neighbours": {"Hf1": "5 As (1 at 2.59, 2 at 2.66 and 2 at 2.73 Å), 5 Ni (1 at 2.84, 2 at 2.88 and 2 at 2.92 Å), 1 Pd at 3.14 Å and 2 Ti at 3.28 and 3.35 Å [1 more As at 3.52 Å]", "Hf2": "5 As (1 at 2.70, 2 at 2.73 and 2 at 2.81 Å), 2 Pd at 2.83 Å, 4 Ni (1 at 2.85, 2 at 2.93 and 1 at 3.02 Å) and 2 Ti at 3.30 Å [1 more As at 3.76 Å]", "Ti": "5 As (2 at 2.64, 2 at 2.65 and 1 at 2.66 Å), 1 Pd at 2.86 Å, 5 Ni (2 at 2.92, 1 at 2.95 and 2 at 2.98 Å) and 4 Hf (1 at 3.28, 2 at 3.30 and 1 at 3.35 Å)", "Ni1": "4 As (1 at 2.36, 2 at 2.38 and 1 at 2.42 Å), 2 Ni at 2.75 Å, 3 Hf (1 at 2.84 and 2 at 2.93 Å) and 1 Ti at 2.95 Å", "Ni2": "4 As (1 at 2.40, 2 at 2.49 and 1 at 2.52 Å), 2 Pd at 2.71 Å, 3 Hf (1 at 2.85 and 2 at 2.92 Å) and 2 Ti at 2.92 Å [NiAs₄ tetrahedron, angles 92 to 117°]", "Ni3": "4 As (2 at 2.32, 1 at 2.39 and 1 at 2.47 Å), 2 Ni at 2.75 Å, 3 Hf (2 at 2.88 and 1 at 3.02 Å) and 2 Ti at 2.98 Å [NiAs₄ tetrahedron, angles 98 to 115°]", "Pd": "4 As (2 at 2.51, 1 at 2.53 and 1 at 2.62 Å), 2 Ni at 2.71 Å, 3 Hf (2 at 2.83 and 1 at 3.14 Å) and 1 Ti at 2.86 Å [PdAs₄ tetrahedron, angles 98 to 117°]", "As1": "3 Ni (1 at 2.36 and 2 at 2.49 Å), 3 Hf (1 at 2.59 and 2 at 2.81 Å) and 1 Pd at 2.62 Å", "As2": "3 Ni (2 at 2.32 and 1 at 2.42 Å), 1 Pd at 2.53 Å, 1 Ti at 2.66 Å and 2 Hf at 2.73 Å", "As3": "4 Ni (2 at 2.38, 1 at 2.40 and 1 at 2.47 Å), 2 Ti at 2.65 Å and 3 Hf (1 at 2.70 and 2 at 2.73 Å)", "As4": "2 Ni at 2.39 and 2.52 Å, 2 Pd at 2.51 Å, 2 Ti at 2.64 Å and 2 Hf at 2.66 Å"}, "shortest_distances_of_other_pairs_Å": {"Hf–Hf": 3.78, "Ti–Ti": 3.78, "Pd–Pd": 3.78}, "lowest_mixture_of_other_formulas": [{"formula": "Hf3Ni3As4", "space_group": "I-43d", "share_of_atoms": 0.498, "formation_energy_eV_per_atom": -0.851, "structure_is_from": "Alexandria"}, {"formula": "Ti3Ni4As4", "space_group": "Pm", "share_of_atoms": 0.333, "formation_energy_eV_per_atom": -0.76, "structure_is_from": "OQMD"}, {"formula": "HfPd5As", "space_group": "P4/mmm", "share_of_atoms": 0.084, "formation_energy_eV_per_atom": -0.684, "structure_is_from": "Alexandria"}, {"formula": "Hf3Pd4As4", "space_group": "Pm", "share_of_atoms": 0.075, "formation_energy_eV_per_atom": -0.847, "structure_is_from": "OQMD"}, {"formula": "NiPd2As2", "space_group": "Ibam", "share_of_atoms": 0.01, "formation_energy_eV_per_atom": -0.381, "structure_is_by_analogy": true}], "energy_above_that_mixture_meV_per_atom": 26}, "notes_on_the_results": {"notes": ["Through its 5 As, Hf1 shares edges with 2 Hf, 2 Ti, 5 Ni and 1 Pd, and corners with 4 Hf (Hf–As–Hf 133 to 135°), 4 Ti, 5 Ni and 3 Pd. Through its 5 As, Hf2 shares edges with 2 Hf, 2 Ti, 4 Ni and 2 Pd, and corners with 4 Hf (Hf–As–Hf 133 to 135°) and 8 Ni. Through its 5 As, Ti shares edges with 4 Hf, 2 Ti, 5 Ni and 1 Pd, and corners with 4 Hf, 5 Ni and 3 Pd. Through its 4 As, Ni1 shares edges with 3 Hf, 1 Ti and 2 Ni, and corners with 5 Hf, 3 Ti, 6 Ni (Ni–As–Ni 105 to 128°) and 2 Pd. Through its 4 As, Ni2 shares edges with 3 Hf, 2 Ti and 2 Pd, and corners with 5 Hf and 8 Ni (Ni–As–Ni 99 to 128°). Through its 4 As, Ni3 shares edges with 3 Hf, 2 Ti and 2 Ni, and corners with 3 Hf, 2 Ti, 4 Ni (Ni–As–Ni 109 to 124°) and 4 Pd. Through its 4 As, Pd shares edges with 3 Hf, 1 Ti and 2 Ni, and corners with 3 Hf, 3 Ti, 6 Ni and 2 Pd (Pd–As–Pd 98°).", "No lower state came from starting with parallel or opposed spins.", "It has no gap, as the valence and conduction bands overlap, by at least 0.42 eV.", "With spin–orbit coupling it has no gap, as the valence and conduction bands overlap by at least 0.41 eV. Without it there is none, as they overlap by at least 0.42 eV. The two overlaps come from different k-points, so a change in them needn't all be the coupling's."]}, "run_times": {"relaxation_and_ground_state": ["The learned potential PET-OMat, first guess at the structure, which DFT may not use (11 atoms): 12 s on 4 vCPUs (AMD EPYC).", "r²SCAN single point, 4 runs (11 atoms): from 31 s (192 k-points, light settings) to 41 s (224 k-points, light settings) on 4 vCPUs (Intel Xeon), summing to 2.5 min.", "r²SCAN single point, 8 runs: from 16 s (11 atoms, 480 k-points) to 84 s (22 atoms, 112 k-points, spin-polarised, light settings) on 16 vCPUs, summing to 4.8 min.", "r²SCAN relaxation (11 atoms, 210 k-points, 6 steps): 23 s on 16 vCPUs (AMD EPYC).", "r²SCAN single point with band energies, 3 runs (11 atoms, 270 k-points): from 15 s (bands at 25 k-points) to 63 s (bands at 1,166 k-points) on 16 vCPUs (AMD EPYC), summing to 2.0 min.", "r²SCAN single point with density of states (11 atoms, 96 k-points, 768-point k-mesh for the density of states): 19 s on 16 vCPUs (AMD EPYC).", "r²SCAN+SOC single point with density of states (11 atoms, 96 k-points, 768-point k-mesh for the density of states): 4.3 min on 16 vCPUs (Intel Xeon).", "r²SCAN+SOC single point with band energies (11 atoms, 96 k-points, bands at 16 k-points): 29 s on 16 vCPUs (AMD EPYC).", "Together these used 3.5 vCPU-hours."]}}